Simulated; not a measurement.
{"material": "MoSe₂ on GaS", "family": "stacked monolayers of unlike semiconductors", "design": {"first": "GaS", "second": "MoSe2"}, "what": "The band offsets of one monolayer on another. The barrier for an electron is the second sheet's conduction edge less the first's, and for a hole the first's valence edge less the second's. Where a sheet's two faces are of different elements, the one named last faces the other sheet. A polar sheet's free structure may be given either way up. No sheet's stability was tested. Structures are Cartesian, in Å.", "method": "Each free sheet is relaxed in r²SCAN+rVV10 within its structure type, after a rough relaxation in PBEsol. Its band edges against the vacuum are HSE06's, with r²SCAN's shift by spin–orbit coupling. A slightly strained common cell, relaxed in r²SCAN+rVV10, adds the dipole that joining makes. It stands for a twisted or incommensurate stack, on which the spacing and binding depend. The sheets' mixing of states and screening of each other are left out, as are excitons, and an alloy is one ordered cell. All is in VASP, without spin polarisation.", "check_against_measurements": {"summary": "No barrier for electrons was scored against a measurement in this family. Five between dichalcogenides of Mo, W or Pt were missed by 0.07 eV on average (Baranowski 2017, Li 2021, Catanzaro 2023, Zhao 2024, Zhang 2025). The one that was found for another sheet, from MoS₂ into BN, is converted from two measurements for holes that disagree (Xing 2020, Huberich 2026), and the calculation is 1.3 eV under their mean. The barrier for holes failed its check, mostly through doubtful measurements that it missed by up to 2.8 eV, as from WSe₂ into SnS₂ (Zribi 2019). It was 0.4 to 0.5 eV too small into BN from three dichalcogenides (Ulstrup 2019, Sushko 2020, Magorrian 2022), and 0.4 too large from MoSe₂ into PbI₂ (Xiao 2020). From WS₂ into GaS it is 0.97 eV, against 0.58 for stoichiometric GaS and 0.92 for a sulphur-poor film (Lu 2021). The least change below is a guess from those misses. No binding energy was checked.", "properties": {"barrier for electrons": {"bar": "unchecked", "least_change_taken_as_resolved": "0.6 eV"}}, "failed": {"barrier for holes": "an error in a change of 1.12 eV, against a bar of 0.35 and 1.07 for predicting no change, mostly through three doubtful measurements among nine"}}, "caution": "Some of these results are doubtful; see the notes after them.", "first": {"name": "GaS", "formula": "GaS", "structure_type": "like GaSe, with pairs of bonded cations", "edges_against_the_facing_vacuum_eV": {"r2SCAN": {"valence": -6.477, "conduction": -3.628}, "HSE06": {"valence": -6.811, "conduction": -3.51}, "HSE06_with_spin_orbit_shift": {"valence": -6.807, "conduction": -3.509}}, "edges_in_this_cell's_zone": ["0.34 Å⁻¹ from Γ", "M"], "gap_eV": 3.297, "least_direct_gap_eV": 3.82, "vacuum_rise_from_far_to_facing_side_eV": 0.0, "before_relaxing": {"symbols": ["S", "Ga", "Ga", "S"], "cell": [[3.4958, 0.0, 0.0], [-1.7479, 3.027452, 0.0], [0.0, 0.0, 18.517846]], "positions": [[0.0, 2.018301, 7.0], [0.0, 0.0, 8.038923], [0.0, 0.0, 10.478923], [0.0, 2.018301, 11.517846]]}, "relaxed": {"symbols": ["S", "Ga", "Ga", "S"], "cell": [[3.574396, 0.0, 0.0], [-1.787198, 3.095518, 0.0], [0.0, 0.0, 18.595889]], "positions": [[-0.0, 2.063679, 7.0], [-0.0, 0.0, 8.078039], [-0.0, 0.0, 10.51785], [-0.0, 2.063679, 11.595889]]}}, "second": {"name": "MoSe2", "formula": "MoSe2", "structure_type": "trigonal prisms, like MoS₂", "edges_against_the_facing_vacuum_eV": {"r2SCAN": {"valence": -5.551, "conduction": -3.987}, "HSE06": {"valence": -5.744, "conduction": -3.84}, "HSE06_with_spin_orbit_shift": {"valence": -5.643, "conduction": -3.849}}, "edges_in_this_cell's_zone": ["K", "K"], "gap_eV": 1.795, "least_direct_gap_eV": 1.795, "vacuum_rise_from_far_to_facing_side_eV": 0.0, "before_relaxing": {"symbols": ["Se", "Mo", "Se"], "cell": [[3.3536, 0.0, 0.0], [-1.6768, 2.904303, 0.0], [0.0, 0.0, 17.349461]], "positions": [[-0.0, 1.936202, 7.0], [0.0, 0.0, 8.674731], [-0.0, 1.936202, 10.349461]]}, "relaxed": {"symbols": ["Se", "Mo", "Se"], "cell": [[3.307754, 0.0, 0.0], [-1.653877, 2.864599, 0.0], [0.0, 0.0, 17.318361]], "positions": [[-0.0, 1.909733, 7.0], [-0.0, 0.0, 8.65918], [-0.0, 1.909733, 10.318361]]}}, "alignment": "type I, with both carriers lowest in MoSe₂", "barriers_from_first_into_second_eV": {"electron": -0.301, "hole": -1.201}, "stack": {"principal_strains": [[0.0134, 0.0134], [-0.0129, -0.0129]], "spacing_A": 3.512, "rigid_binding_meV_per_A2": 14.68, "rise_of_second_sheet_by_the_dipole_eV": 0.038, "before_relaxing": {"symbols": ["S", "Ga", "Ga", "S", "S", "Ga", "Ga", "S", "S", "Ga", "Ga", "S", "S", "Ga", "Ga", "S", "S", "Ga", "Ga", "S", "S", "Ga", "Ga", "S", "S", "Ga", "Ga", "S", "S", "Ga", "Ga", "S", "S", "Ga", "Ga", "S", "S", "Ga", "Ga", "S", "S", "Ga", "Ga", "S", "S", "Ga", "Ga", "S", "S", "Ga", "Ga", "S", "Se", "Mo", "Se", "Se", "Mo", "Se", "Se", "Mo", "Se", "Se", "Mo", "Se", "Se", "Mo", "Se", "Se", "Mo", "Se", "Se", "Mo", "Se", "Se", "Mo", "Se", "Se", "Mo", "Se", "Se", "Mo", "Se", "Se", "Mo", "Se", "Se", "Mo", "Se", "Se", "Mo", "Se", "Se", "Mo", "Se", "Se", "Mo", "Se", "Se", "Mo", "Se"], "cell": [[13.060471, 0.0, 0.0], [-6.530236, 11.310699, 0.0], [0.0, 0.0, 25.25325]], "positions": [[-1.506978, 8.990556, 7.0], [-3.013955, 10.440646, 8.078039], [-3.013955, 10.440646, 10.51785], [-1.506978, 8.990556, 11.595889], [2.009303, 8.120502, 7.0], [0.502325, 9.570592, 8.078039], [0.502325, 9.570592, 10.51785], [2.009303, 8.120502, 11.595889], [5.525584, 7.250448, 7.0], [4.018606, 8.700538, 8.078039], [4.018606, 8.700538, 10.51785], [5.525584, 7.250448, 11.595889], [9.041864, 6.380394, 7.0], [7.534887, 7.830484, 8.078039], [7.534887, 7.830484, 10.51785], [9.041864, 6.380394, 11.595889], [-0.502326, 5.51034, 7.0], [-2.009303, 6.96043, 8.078039], [-2.009303, 6.96043, 10.51785], [-0.502326, 5.51034, 11.595889], [3.013955, 4.640287, 7.0], [1.506977, 6.090377, 8.078039], [1.506977, 6.090377, 10.51785], [3.013955, 4.640287, 11.595889], [6.530235, 3.770233, 7.0], [5.023258, 5.220323, 8.078039], [5.023258, 5.220323, 10.51785], [6.530235, 3.770233, 11.595889], [10.046516, 2.900179, 7.0], [8.539538, 4.350269, 8.078039], [8.539538, 4.350269, 10.51785], [10.046516, 2.900179, 11.595889], [0.502326, 2.030125, 7.0], [-1.004652, 3.480215, 8.078039], [-1.004652, 3.480215, 10.51785], [0.502326, 2.030125, 11.595889], [4.018607, 1.160071, 7.0], [2.511629, 2.610161, 8.078039], [2.511629, 2.610161, 10.51785], [4.018607, 1.160071, 11.595889], [7.534887, 0.290018, 7.0], [6.027909, 1.740108, 8.078039], [6.027909, 1.740108, 10.51785], [7.534887, 0.290018, 11.595889], [4.520932, 10.730663, 7.0], [9.54419, 0.870054, 8.078039], [9.54419, 0.870054, 10.51785], [4.520932, 10.730663, 11.595889], [-5.023258, 9.860609, 7.0], [0.0, 0.0, 8.078039], [0.0, 0.0, 10.51785], [-5.023258, 9.860609, 11.595889], [-2.955118, 7.710466, 18.25325], [-4.587677, 8.653025, 16.59407], [-2.955118, 7.710466, 14.934889], [0.31, 7.710466, 18.25325], [-1.322559, 8.653025, 16.59407], [0.31, 7.710466, 14.934889], [3.575118, 7.710466, 18.25325], [1.942558, 8.653025, 16.59407], [3.575118, 7.710466, 14.934889], [6.840235, 7.710466, 18.25325], [5.207676, 8.653025, 16.59407], [6.840235, 7.710466, 14.934889], [-1.322559, 4.882791, 18.25325], [-2.955118, 5.82535, 16.59407], [-1.322559, 4.882791, 14.934889], [1.942559, 4.882791, 18.25325], [0.31, 5.82535, 16.59407], [1.942559, 4.882791, 14.934889], [5.207677, 4.882791, 18.25325], [3.575117, 5.82535, 16.59407], [5.207677, 4.882791, 14.934889], [8.472794, 4.882791, 18.25325], [6.840235, 5.82535, 16.59407], [8.472794, 4.882791, 14.934889], [0.31, 2.055116, 18.25325], [-1.322559, 2.997675, 16.59407], [0.31, 2.055116, 14.934889], [3.575118, 2.055116, 18.25325], [1.942559, 2.997675, 16.59407], [3.575118, 2.055116, 14.934889], [6.840236, 2.055116, 18.25325], [5.207676, 2.997675, 16.59407], [6.840236, 2.055116, 14.934889], [10.105353, 2.055116, 18.25325], [8.472794, 2.997675, 16.59407], [10.105353, 2.055116, 14.934889], [-4.587677, 10.538141, 18.25325], [0.31, 0.17, 16.59407], [-4.587677, 10.538141, 14.934889], [-1.322559, 10.538141, 18.25325], [3.575118, 0.17, 16.59407], [-1.322559, 10.538141, 14.934889], [1.942559, 10.538141, 18.25325], [6.840235, 0.17, 16.59407], [1.942559, 10.538141, 14.934889], [5.207676, 10.538141, 18.25325], [10.105353, 0.17, 16.59407], [5.207676, 10.538141, 14.934889]]}, "relaxed": {"symbols": ["S", "Ga", "Ga", "S", "S", "Ga", "Ga", "S", "S", "Ga", "Ga", "S", "S", "Ga", "Ga", "S", "S", "Ga", "Ga", "S", "S", "Ga", "Ga", "S", "S", "Ga", "Ga", "S", "S", "Ga", "Ga", "S", "S", "Ga", "Ga", "S", "S", "Ga", "Ga", "S", "S", "Ga", "Ga", "S", "S", "Ga", "Ga", "S", "S", "Ga", "Ga", "S", "Se", "Mo", "Se", "Se", "Mo", "Se", "Se", "Mo", "Se", "Se", "Mo", "Se", "Se", "Mo", "Se", "Se", "Mo", "Se", "Se", "Mo", "Se", "Se", "Mo", "Se", "Se", "Mo", "Se", "Se", "Mo", "Se", "Se", "Mo", "Se", "Se", "Mo", "Se", "Se", "Mo", "Se", "Se", "Mo", "Se", "Se", "Mo", "Se", "Se", "Mo", "Se"], "cell": [[13.060471, 0.0, 0.0], [-6.530236, 11.310699, 0.0], [0.0, 0.0, 25.424963]], "positions": [[-1.506379, 8.987986, 7.001159], [-3.012515, 10.438939, 8.05841], [-3.010793, 10.437997, 10.502984], [-1.507432, 8.987163, 11.565749], [2.006957, 8.121803, 7.001046], [0.502697, 9.570609, 8.060703], [0.502758, 9.569444, 10.505], [2.008618, 8.123096, 11.565351], [5.525155, 7.249218, 7.000862], [4.017219, 8.699465, 8.058465], [4.015762, 8.696997, 10.503001], [5.52303, 7.249561, 11.563167], [9.042497, 6.383539, 7.000309], [7.533479, 7.832185, 8.058887], [7.533188, 7.830171, 10.501673], [9.042129, 6.382605, 11.561701], [-0.499809, 5.512187, 7.001132], [-2.009578, 6.960586, 8.060437], [-2.009044, 6.963043, 10.503871], [-0.495714, 5.51345, 11.558966], [3.011753, 4.638891, 7.000523], [1.507736, 6.090129, 8.060283], [1.507547, 6.091342, 10.503169], [3.016981, 4.638038, 11.55754], [6.530217, 3.770168, 7.000327], [5.021194, 5.218774, 8.058365], [5.023519, 5.219441, 10.500866], [6.531087, 3.770803, 11.560644], [10.045461, 2.901462, 7.001459], [8.538652, 4.354168, 8.058313], [8.537876, 4.354388, 10.50064], [10.046525, 2.906055, 11.555376], [0.501848, 2.029003, 7.000419], [-1.004633, 3.482536, 8.057837], [-1.005837, 3.485049, 10.500627], [0.504033, 2.029271, 11.546301], [4.020149, 1.159902, 7.001511], [2.510933, 2.607953, 8.058387], [2.513895, 2.608575, 10.500035], [4.019953, 1.154112, 11.558301], [7.537039, 0.288237, 7.000721], [6.030937, 1.739238, 8.058477], [6.030956, 1.73966, 10.501514], [7.534044, 0.290798, 11.561795], [4.521797, 10.730787, 7.000168], [9.546156, 0.870549, 8.058607], [9.543125, 0.87043, 10.501005], [4.515886, 10.733202, 11.552915], [-5.023845, 9.861375, 7.0], [-0.000211, -0.000468, 8.057713], [-0.001038, -0.002141, 10.499051], [-5.026563, 9.855944, 11.554356], [-2.954135, 7.710377, 18.417933], [-4.586055, 8.654022, 16.745221], [-2.955021, 7.712794, 15.066002], [0.308473, 7.710681, 18.417295], [-1.32279, 8.654408, 16.741635], [0.306954, 7.709377, 15.064681], [3.575153, 7.709432, 18.418058], [1.942269, 8.651091, 16.742532], [3.576201, 7.710467, 15.066515], [6.840522, 7.708761, 18.418278], [5.209348, 8.651137, 16.745337], [6.844619, 7.712584, 15.068568], [-1.324587, 4.884356, 18.42124], [-2.956895, 5.82563, 16.743093], [-1.327391, 4.877741, 15.073075], [1.942407, 4.885802, 18.419694], [0.306653, 5.825679, 16.744886], [1.935898, 4.884032, 15.071849], [5.2078, 4.883544, 18.417685], [3.57449, 5.825714, 16.742553], [5.205991, 4.883918, 15.065217], [8.472147, 4.883315, 18.417276], [6.840373, 5.824986, 16.741335], [8.47291, 4.879976, 15.066117], [0.309963, 2.055313, 18.424963], [-1.325489, 2.996621, 16.751677], [0.307075, 2.056097, 15.084557], [3.57582, 2.05605, 18.420493], [1.941314, 3.000282, 16.750283], [3.571172, 2.061121, 15.073774], [6.840328, 2.054405, 18.417768], [5.207858, 2.999131, 16.743474], [6.839728, 2.053971, 15.065974], [10.102551, 2.053379, 18.421339], [8.47184, 2.996367, 16.743808], [10.106237, 2.047715, 15.076121], [-4.58533, 10.53774, 18.4226], [0.312114, 0.170022, 16.75261], [-4.583956, 10.544086, 15.076615], [-1.320756, 10.538806, 18.41765], [3.57722, 0.172816, 16.74655], [-1.32134, 10.542079, 15.065716], [1.941627, 10.53653, 18.419063], [6.841806, 0.169681, 16.741923], [1.946607, 10.533892, 15.067457], [5.208132, 10.536579, 18.421895], [10.106236, 0.166386, 16.747928], [5.214857, 10.536947, 15.077947]]}}, "notes_on_the_results": {"warnings": ["One barrier is too near zero for this method to settle the type of alignment."]}, "run_times": ["r²SCAN+rVV10 relaxation of a free sheet in VASP, on 9×9 k-points (4 atoms): 364 s on 16 vCPUs (AMD EPYC).", "r²SCAN and HSE06 bands of a free sheet in VASP, on 18×18 k-points, 2 runs (3 to 4 atoms): 258 to 616 s each on 16 vCPUs (AMD EPYC, Intel Xeon).", "r²SCAN bands of a free sheet with spin–orbit coupling in VASP, on 36×36 k-points, 2 runs (3 to 4 atoms): 449 to 1,015 s each on 16 vCPUs (AMD EPYC, Intel Xeon).", "r²SCAN+rVV10 relaxation of a free sheet in VASP, on 10×10 k-points (3 atoms): 293 s on 16 vCPUs (Intel Xeon).", "r²SCAN+rVV10 search for the stack's spacing in VASP, on 2×2 k-points (100 atoms): 2,257 s on 60 vCPUs (AMD EPYC).", "r²SCAN+rVV10 relaxation of the stack in VASP, on 2×2 k-points (100 atoms): 3,327 s on 60 vCPUs (AMD EPYC).", "r²SCAN+rVV10 energy and dipole of the stack in VASP, on 2×2 k-points (100 atoms): 1,950 s on 60 vCPUs (AMD EPYC).", "r²SCAN+rVV10 energy and dipole of the stack's lower sheet in VASP, on 2×2 k-points (52 atoms): 751 s on 60 vCPUs (AMD EPYC).", "r²SCAN+rVV10 energy and dipole of the stack's upper sheet in VASP, on 2×2 k-points (48 atoms): 612 s on 60 vCPUs (AMD EPYC)."]}